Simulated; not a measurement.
{"formula": "Ba2Ni2Ga3", "space_group": "C2/m", "property": "orbital make-up of the electronic states", "method": {"name": "r²SCAN, with Löwdin's projections of the states", "program": "our DFT code", "known_error": "In our tests on 61 crystals, our DFT code and VASP agreed within 0.05 eV on a centre and 1 point on a share nine times in ten, but another choice of orbitals often changes a share by 10 to 60% of itself, and typically moves a centre by 0.1 eV, or by 0.3 for an early metal's d and 0.7 for a metal's p."}, "notes": ["Our DFT code projects the states on free atoms' orbitals, made orthogonal by Löwdin's method, and our own script averages over energy, so counts and shares are approximate.", "A shell's centre is the mean energy of the middle 80% of its filled states, over all its element's atoms, and its marks are the means around their 10% and 90% points. Its count includes its share of the bonds, so a formally empty shell has one too.", "Energies are from the Fermi level, and states are counted down to −12 eV, or −17 for Ba 5p, Ga 4s and Ga 4p. A shell may have gaps between its marks, so its centre is a mean and needn't be a level. Weight in a distant band can pull a mark far out, and the centre too.", "Densities of states are of both spins, and are converged to about 5%, except beside narrow peaks and in dips. Those at the Fermi level are averaged over about 0.1 eV, so beside a steep edge they take in its tail.", "The rest of the states lies in shells that aren't named, such as most elements' outer s, or in no orbital, as between the atoms. Most metals' empty p shells aren't projected on, so their neighbours' counts and shares take in part of that weight.", "The empty d shell of Ba is projected on for the shares, and not for the counts.", "The d shell of Ba is wide enough to take in part of the neighbours' states, so its weight at the Fermi level can be too high.", "These states are calculated without spin–orbit coupling, which would split Ba 5p."], "structure": {"cell": {"a": 11.832, "b": 4.044, "c": 7.751, "beta": 124.85}, "sites": [["Ba", "4i", 0.3654, 0, 0.2412], ["Ni", "4i", 0.3854, 0, 0.8003], ["Ga", "2a", 0, 0, 0], ["Ga", "4i", 0.1635, 0, 0.4342]], "relaxed_in": "r²SCAN", "starting_structure": "a calculated one from the Alexandria database"}, "values": {"filled_shells": {"Ba 5p": {"electrons_per_atom": 5.9, "centre_eV": -14.02, "lower_mark_eV": -14.9, "upper_mark_eV": -13.2}, "Ni 3d": {"electrons_per_atom": 8.9, "centre_eV": -1.69, "lower_mark_eV": -2.7, "upper_mark_eV": -0.9}, "Ga 4s": {"electrons_per_atom": 1.3, "centre_eV": -6.4, "lower_mark_eV": -8.9, "upper_mark_eV": -2.3}, "Ga 4p": {"electrons_per_atom": 2.6, "centre_eV": -2.75, "lower_mark_eV": -7.8, "upper_mark_eV": -0.4}}, "states_at_the_fermi_level_per_eV_per_atom": 0.58, "mean_states_per_eV_per_atom_in_ranges_from_the_fermi_level": {"−1.5 to 0 eV": 0.97, "−0.3 to 0 eV": 0.61, "0 to 0.3 eV": 0.5, "0 to 1.5 eV": 0.59}, "shares_at_the_fermi_level_percent": {"Ga 4p": 33, "Ni 3d": 29, "Ba 5d": 27, "Ga 4s": 2, "the rest": 8}, "states_at_the_fermi_level_per_eV_per_atom_of_its_element": {"Ba 5d": 0.56, "Ni 3d": 0.59, "Ga 4s": 0.031, "Ga 4p": 0.45}}, "ground_state": {"method": "r²SCAN", "program": "our DFT code", "energy_above_hull_meV_per_atom": 68, "magnetic_order": "none"}, "notes_on_the_results": {"notes": ["Within 1.5 eV of the Fermi level the density of states, per eV and atom and averaged over about 0.1 eV, is highest (3.04) at the lower end of that range. Within 1.5 eV of the Fermi level it is lowest (0.44) at +1.10 eV."]}, "run_times": {"this_property": ["Our DFT code, r²SCAN single point with density of states, 2 runs (7 atoms, 10×10×10 k-mesh, 18×18×18 k-mesh for the density of states): 73 to 84 s each on 16 vCPUs (AMD EPYC).", "Of these, the runs added for the analysis of the shells (methods run: r²SCAN) used 19 vCPU-minutes.", "Of these, the runs added for the analysis of the Fermi level (methods run: r²SCAN) used 22 vCPU-minutes.", "A calculation may also rest on runs that weren't added for it."]}}